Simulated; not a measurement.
{"formula": "La6NiPt2", "space_group": "P2_1/c", "property": "relaxed structure and formation energy", "method": {"name": "r²SCAN", "program": "our DFT code", "known_error": "On alloys and other crystals with few anions or none in our tests, it missed measured formation enthalpies by 0.05 eV per atom and volumes by 1.5% on average. Its competing phases and elements may have used any of our builds. Put on one zero, their energies agreed within 0.13 meV per atom in nine of ten, but about one magnetic run in fifty ended in another state."}, "notes": ["A learned potential took the relaxation's first steps, and DFT finished it. No distortion of lower symmetry was looked for, except any that an order of spins or orbitals brings, so the crystal may be unstable against one.", "The values with spin–orbit coupling rest on a further run, with no atom moved and the spins started along c. All the others leave it out. In our tests on six compounds, our DFT code and VASP differed by 0.01 eV per atom on average in the coupling's effect on the formation energy.", "The hull is built from a list of measured and predicted phases of these elements, in the same method. Most of those were relaxed by a learned potential and then loosely by DFT, which in a few left the potential's cell as it was.", "In our tests the cohesive energies of 22 transition metals missed by 0.4 eV per atom on average, and a compound carries its elements' errors in proportion.", "The states at the Fermi level are averaged over about 0.1 eV.", "A label such as La1 counts that element's sites, in the structure's order.", "The formation energy is relative to double hcp La, ferromagnetic fcc Ni and fcc Pt.", "Our list of phases has no other structure of this formula, so none was compared."], "caution": "Some of these results are doubtful; see the notes after them.", "values": {"formation_energy_eV_per_atom": -0.648, "energy_above_hull_meV_per_atom": 39, "cohesive_energy_eV_per_atom": 5.05, "band_gap_eV": 0.0, "states_at_fermi_level_per_eV_per_atom": 0.92, "unenhanced_sommerfeld_coefficient_mJ_per_K2_per_mol_of_atoms": 2.16, "density_g_per_cm3": 7.74, "volume_Å3_per_atom": 30.58, "magnetic_order": "ferromagnetic", "kind_of_order_is_decided_in_this_method": false, "net_moment_μB_per_formula_unit": 0.64, "formation_energy_with_spin_orbit_eV_per_atom": -0.637, "band_gap_with_spin_orbit_eV": 0.0, "states_at_fermi_level_with_spin_orbit_per_eV_per_atom": 0.92, "dimensions_of_bonding": 3, "is_polar": false, "nearest_neighbours_Å": {"La–Ni": 2.69, "La–Pt": 2.94}, "neighbours": {"La1": "1 Ni at 2.86 Å, 2 Pt at 2.94 and 3.03 Å and 11 La at 3.83 to 4.18 Å", "La2": "1 Ni at 2.89 Å, 2 Pt at 2.99 and 3.09 Å and 11 La at 3.81 to 4.14 Å", "La3": "1 Ni at 2.69 Å, 3 Pt (1 at 2.96, 1 at 3.17 and 1 at 3.42 Å) and 9 La at 3.81 to 4.01 Å", "Ni": "6 La (2 at 2.69, 2 at 2.86 and 2 at 2.89 Å) [octahedron]", "Pt": "7 La at 2.94 to 3.42 Å"}, "lowest_mixture_of_other_formulas": [{"formula": "La7Pt3", "space_group": "P6_3mc", "share_of_atoms": 0.741, "formation_energy_eV_per_atom": -0.844, "structure_is_from": "the Materials Project"}, {"formula": "LaNi", "space_group": "Cmcm", "share_of_atoms": 0.167, "formation_energy_eV_per_atom": -0.264, "structure_is_from": "the Materials Project"}, {"formula": "La7Ni3", "space_group": "P6_3mc", "share_of_atoms": 0.093, "formation_energy_eV_per_atom": -0.2, "structure_is_from": "the Materials Project"}], "energy_above_that_mixture_meV_per_atom": 39}, "structure": {"cell": {"a": 6.938, "b": 7.466, "c": 12.269, "beta": 119.97}, "sites": [["La", "4e", 0.0979, 0.0435, 0.254], ["La", "4e", 0.2548, 0.6722, 0.0777], ["La", "4e", 0.3797, 0.1772, 0.0656], ["Ni", "2a", 0, 0, 0], ["Pt", "4e", 0.3279, 0.1161, 0.7755]], "relaxed_in": "r²SCAN", "before_relaxation": {"source": "a calculated one from the Alexandria database", "space_group": "P2_1/c", "cell": {"a": 6.91, "b": 7.507, "c": 12.231, "beta": 120.01}, "sites": [["La", "4e", 0.0992, 0.0438, 0.2554], ["La", "4e", 0.2492, 0.6753, 0.0762], ["La", "4e", 0.3859, 0.1819, 0.0663], ["Ni", "2a", 0, 0, 0], ["Pt", "4e", 0.329, 0.1151, 0.7747]]}}, "notes_on_the_results": {"notes": ["The relaxed crystal is itself among the listed phases, one from Alexandria.", "The magnetic order is undecided, since the lowest states are too close to rank with confidence. DFT often gives a metal weak moments that the real one lacks, so this one's may not be real."]}, "run_times": {"relaxation_and_ground_state": ["The learned potential PET-OMat, first guess at the structure, which DFT may not use (18 atoms): 8 s on 4 vCPUs (Intel Xeon).", "Our DFT code, r²SCAN single point (18 atoms, 24 k-points, spin-polarised): 1.9 min on 4 vCPUs (Intel Xeon).", "Our DFT code, r²SCAN single point, 13 runs (18 atoms): from 13 s (60 k-points, light settings) to 5.5 min (168 k-points, spin-polarised) on 16 vCPUs, summing to 16 min.", "Our DFT code, r²SCAN relaxation (18 atoms, 72 k-points, spin-polarised, 7 steps): 85 s on 16 vCPUs (AMD EPYC).", "Our DFT code, r²SCAN single point with band energies (18 atoms, 168 k-points, bands at 159 k-points, spin-polarised): 1.8 min on 16 vCPUs (AMD EPYC).", "Our DFT code, r²SCAN single point with density of states (18 atoms, 36 k-points, 288-point k-mesh for the density of states, spin-polarised): 90 s on 16 vCPUs (Intel Xeon).", "Our DFT code, r²SCAN+SOC single point with density of states (18 atoms, 36 k-points, 288-point k-mesh for the density of states): 4.0 min on 16 vCPUs (AMD EPYC).", "Together these used 6.7 vCPU-hours."]}}